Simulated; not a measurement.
{"material": "amorphous SiO₂/largely crystalline HfO₂ with an oxide layer of 75% Zr and 25% Mg", "family": "dipole layers between amorphous silica and largely crystalline hafnia", "design": {"dopant": "Mg", "codopant": "Zr", "share": 75}, "added_cations_1e14_per_cm2": {"Mg": 1.81, "Zr": 5.44}, "method": "Learned potentials made this structure. NEP89 quenched the two films, and PET-MAD relaxed them, and then, with every mass set to 25 u, melted the middle of the stack at 5000 K, held it at 3200 K for 4.5 ps, cooled it to 1400 K in 9 ps and then to 100 K, and relaxed it. r²SCAN at 500 eV (PAW, Γ point, dipole correction) then relaxed it for up to 12 steps, towards 0.12 eV/Å. Atoms tagged 0 stayed where the potentials put them, and those tagged 2 moved as one body. The undoped stacks' and crystalline oxides' values were calculated beforehand in the DFT code, with the same PAW files. A threshold shift is the vacuum step of a blank, which is the same stack with a layer of HfO₂, less this stack's.", "check_against_measurements": "This method missed its check: for six elements, differences between mean shifts were 0.32 V off, where 0.25 was allowed and predicting no change gives 0.44. That supports a large change's direction, and not its size. The other quantities are unchecked. No measured shift was compared for Zr.", "limits": "There is no silicon channel, gate metal or fixed charge, and the layer was put at the interface by hand. The potentials have no explicit long-range electrostatics. PET-MAD's energies favour large dipoles more than r²SCAN's do, so it probably exaggerates differences between layers. The slab's free faces can set its gap. The melt's height is fixed by an assumed volume for each oxide, which the added thickness mostly repeats.", "note": "This is one small glass. Its step scatters from glass to glass by 0.6 to 1.2 V, depending on the layer, so only the mean of many is a prediction. A state's shares are as the DFT code divides it among the atoms, and another division would give other shares.", "zero_of_the_shifts": "The blank only adds HfO₂ to HfO₂, which should shift nothing, yet its vacuum step lies 0.26 ± 0.05 V from that of the stack with no layer, for an unknown cause. So the zero of these shifts is unsure by about that much, and those from the blank were mostly more negative than the measured ones. This layer's mean shift is negative from the blank and positive from the stack with no layer, so the calculation doesn't show which way it moves a threshold.", "threshold_shift_of_all_cells_V": {"mean": -0.092, "standard_error": 0.061, "cells": 128, "mean_from_the_stack_with_no_layer": 0.173}, "r2SCAN": {"vacuum_step_hafnia_less_silica_eV": -1.288, "slab_gap_eV": 3.463, "highest_filled_state_shares": {"Si": 0.01, "O": 0.95, "Hf": 0.01, "Zr": 0.02, "Mg": 0.0}, "lowest_empty_state_shares": {"Si": 0.0, "O": 0.39, "Hf": 0.6, "Zr": 0.01, "Mg": 0.0}, "threshold_shift_V": 0.127, "largest_force_left_eV_per_angstrom": 0.085, "dopants": {"Mg": {"effective_coordination_number": 4.35, "oxygen_bond_angstrom": 2.03, "share_of_its_oxygens_on_Si": 0.33, "share_of_its_oxygens_on_Hf": 0.67}, "Zr": {"effective_coordination_number": 5.26, "oxygen_bond_angstrom": 2.087, "share_of_its_oxygens_on_Si": 0.31, "share_of_its_oxygens_on_Hf": 0.62}}, "Si_O_Si_bridges": 42, "oxygens_on_one_Si": 12, "O_O_bonds": 0}, "structure_from_the_learned_potentials": {"cell_angstrom": [10.5, 10.5, 29.0], "elements": "Si Si O O Si O Si O Si Si O O O O O O Si O O Si O O Si O O O O O Si O O O O Si O O Si Si O O Si O Si Si O O Si Si O O O O O O Si O O O O O O O Si O O Si O Si Si O O Si O O O O O O Hf O Hf O O O Hf O O O O O O O Hf O O Hf O O O Hf O Hf Hf Hf Hf O Hf O Hf Hf O Hf O O O O O Hf O O Hf Hf O O Hf Hf O O O O O O O O O Hf Hf O O O Hf O Hf Hf O O O O Zr O Zr Zr O O O Mg O O O O Zr O Zr Mg Zr O", "tags": "0101000011100001110111100100111111100110000111000101011000111001111011102221111221112111112212221111212212212112212121122121211112111222112111121111111111111111111111", "positions_angstrom": [[4.026, 0.804, 6.036], [7.949, 3.886, 11.914], [7.85, 9.579, 5.19], [7.747, 6.848, 9.885], [6.425, 9.243, 5.948], [7.815, 1.216, 8.404], [9.622, 6.257, 5.865], [5.628, 2.714, 8.683], [4.99, 8.348, 11.014], [2.574, 2.646, 10.549], [1.145, 5.574, 11.444], [0.784, 2.546, 5.345], [5.471, 4.987, 5.396], [0.204, 5.222, 5.165], [9.85, 6.064, 7.484], [5.411, 7.821, 9.494], [6.907, 2.07, 9.545], [1.83, 10.007, 9.504], [6.724, 6.075, 7.457], [6.383, 6.553, 9.034], [10.178, 4.455, 9.505], [3.59, 3.871, 10.155], [0.217, 4.308, 11.004], [9.876, 7.841, 5.518], [8.093, 5.905, 5.356], [5.26, 3.792, 13.972], [2.8, 4.302, 5.284], [1.184, 4.244, 7.358], [8.707, 8.037, 10.492], [6.541, 1.014, 10.72], [1.592, 6.227, 9.006], [2.291, 2.002, 9.11], [9.475, 4.496, 11.984], [4.721, 4.055, 8.984], [5.641, 5.229, 9.595], [3.598, 0.368, 7.569], [8.024, 10.09, 8.313], [1.128, 6.868, 10.423], [4.708, 6.997, 11.871], [4.524, 2.376, 5.88], [1.084, 0.961, 5.648], [5.212, 10.276, 5.564], [9.383, 9.387, 5.76], [0.222, 3.53, 16.631], [7.178, 5.076, 12.709], [4.297, 8.712, 15.63], [1.238, 4.073, 5.746], [2.177, 0.593, 8.358], [4.113, 4.438, 7.537], [6.191, 9.163, 11.762], [6.049, 7.687, 5.549], [3.863, 9.548, 11.078], [2.629, 0.649, 5.167], [8.324, 9.429, 9.747], [8.359, 1.483, 14.005], [6.734, 9.429, 7.55], [9.28, 9.691, 7.365], [1.032, 0.646, 7.236], [7.586, 3.33, 10.411], [1.107, 3.012, 11.17], [1.162, 9.86, 12.136], [10.432, 10.447, 5.067], [4.257, 4.004, 5.979], [9.227, 3.785, 17.311], [8.11, 2.616, 12.876], [2.23, 9.457, 10.995], [2.218, 7.833, 10.97], [0.467, 5.274, 8.378], [6.423, 0.218, 12.155], [8.725, 8.26, 12.082], [1.272, 9.484, 15.057], [6.55, 6.152, 5.863], [5.508, 9.752, 23.121], [7.974, 8.332, 21.779], [2.959, 9.875, 23.235], [7.689, 2.433, 15.282], [5.364, 1.005, 13.071], [0.299, 1.102, 21.294], [6.889, 4.532, 14.963], [10.482, 9.903, 23.278], [9.81, 1.329, 22.925], [5.477, 1.648, 17.853], [0.218, 8.058, 21.115], [7.338, 7.546, 17.028], [9.577, 4.666, 22.792], [2.289, 8.369, 17.801], [3.976, 10.199, 19.844], [7.462, 6.012, 19.703], [1.293, 4.348, 17.541], [0.071, 5.033, 21.031], [3.07, 6.533, 23.162], [7.998, 4.481, 21.608], [2.86, 5.259, 18.178], [0.574, 2.992, 23.071], [8.443, 6.358, 23.253], [6.73, 9.937, 21.552], [7.182, 9.806, 19.637], [8.526, 5.68, 15.038], [5.428, 4.958, 21.104], [2.35, 7.946, 15.757], [5.538, 1.276, 21.316], [4.018, 8.364, 19.318], [4.213, 8.215, 22.673], [1.903, 2.988, 21.546], [4.765, 0.11, 16.44], [2.726, 8.242, 21.259], [1.615, 9.938, 21.628], [7.359, 3.397, 19.004], [4.265, 1.029, 22.926], [7.466, 2.134, 17.366], [0.764, 6.659, 15.871], [9.635, 8.008, 22.83], [0.383, 6.418, 23.134], [5.331, 8.095, 20.941], [2.804, 4.78, 21.318], [0.107, 7.052, 13.33], [5.791, 1.719, 23.933], [0.566, 8.08, 18.892], [6.839, 0.171, 16.421], [8.661, 2.938, 23.634], [6.939, 6.307, 21.735], [9.113, 4.689, 19.36], [8.049, 0.848, 22.204], [3.102, 0.633, 17.52], [4.333, 4.916, 22.827], [5.374, 7.124, 16.602], [0.573, 1.941, 16.958], [1.966, 2.42, 19.5], [0.964, 9.987, 19.565], [3.49, 2.993, 22.996], [5.291, 8.974, 17.834], [4.1, 3.806, 18.83], [2.842, 4.297, 13.312], [5.562, 6.745, 23.109], [2.743, 1.124, 21.404], [1.697, 6.442, 21.564], [3.82, 1.539, 19.132], [9.798, 0.832, 14.321], [6.022, 4.271, 23.613], [3.521, 1.204, 15.089], [7.667, 9.463, 17.824], [2.033, 6.577, 19.489], [9.273, 7.029, 16.364], [6.851, 2.786, 22.694], [9.913, 6.353, 18.414], [2.807, 6.807, 14.065], [3.218, 1.77, 11.705], [8.761, 0.875, 18.103], [10.212, 9.326, 13.582], [6.276, 4.784, 16.867], [4.361, 5.719, 13.314], [0.173, 1.395, 19.01], [4.781, 6.503, 18.583], [5.727, 6.307, 14.743], [9.643, 8.788, 17.659], [8.584, 6.723, 13.307], [10.208, 7.536, 10.116], [3.471, 6.167, 16.514], [7.707, 0.184, 13.204], [0.424, 3.944, 15.087], [5.92, 4.779, 19.031], [9.824, 2.886, 19.86], [3.946, 2.319, 13.484], [1.71, 0.755, 15.888], [1.162, 5.559, 13.995], [9.034, 8.37, 14.914]]}, "structure_after_r2SCAN": {"cell_angstrom": [10.5, 10.5, 29.0], "elements": "Si Si O O Si O Si O Si Si O O O O O O Si O O Si O O Si O O O O O Si O O O O Si O O Si Si O O Si O Si Si O O Si Si O O O O O O Si O O O O O O O Si O O Si O Si Si O O Si O O O O O O Hf O Hf O O O Hf O O O O O O O Hf O O Hf O O O Hf O Hf Hf Hf Hf O Hf O Hf Hf O Hf O O O O O Hf O O Hf Hf O O Hf Hf O O O O O O O O O Hf Hf O O O Hf O Hf Hf O O O O Zr O Zr Zr O O O Mg O O O O Zr O Zr Mg Zr O", "tags": "0101000011100001110111100100111111100110000111000101011000111001111011102221111221112111112212221111212212212112212121122121211112111222112111121111111111111111111111", "positions_angstrom": [[4.026, 0.804, 6.036], [8.01, 3.825, 11.841], [7.85, 9.579, 5.19], [7.713, 6.868, 9.859], [6.425, 9.243, 5.948], [7.815, 1.216, 8.404], [9.622, 6.257, 5.865], [5.628, 2.714, 8.683], [4.937, 8.24, 10.944], [2.645, 2.592, 10.467], [1.186, 5.447, 11.39], [0.784, 2.546, 5.345], [5.471, 4.987, 5.396], [0.204, 5.222, 5.165], [9.85, 6.064, 7.484], [5.33, 7.75, 9.41], [6.871, 2.017, 9.519], [1.819, 10.039, 9.523], [6.724, 6.075, 7.457], [6.367, 6.53, 9.011], [10.178, 4.414, 9.481], [3.626, 3.867, 10.169], [0.281, 4.167, 10.935], [9.876, 7.841, 5.518], [8.093, 5.905, 5.356], [5.272, 3.593, 13.605], [2.8, 4.302, 5.284], [1.184, 4.244, 7.358], [8.689, 8.024, 10.471], [6.365, 0.968, 10.644], [1.588, 6.218, 9.01], [2.347, 2.048, 8.999], [9.597, 4.21, 11.991], [4.737, 4.051, 8.974], [5.694, 5.181, 9.594], [3.598, 0.368, 7.569], [8.024, 10.09, 8.313], [1.099, 6.805, 10.445], [4.652, 6.887, 11.784], [4.524, 2.376, 5.88], [1.084, 0.961, 5.648], [5.212, 10.276, 5.564], [9.383, 9.387, 5.76], [0.162, 3.158, 16.428], [7.252, 5.087, 12.482], [4.241, 8.386, 15.378], [1.238, 4.073, 5.746], [2.177, 0.593, 8.358], [4.113, 4.438, 7.537], [6.185, 9.033, 11.634], [6.049, 7.687, 5.549], [3.842, 9.457, 11.048], [2.629, 0.649, 5.167], [8.35, 9.437, 9.746], [8.316, 1.341, 13.884], [6.734, 9.429, 7.55], [9.28, 9.691, 7.365], [1.032, 0.646, 7.236], [7.666, 3.181, 10.391], [1.168, 2.877, 11.089], [1.139, 9.814, 12.132], [10.432, 10.447, 5.067], [4.257, 4.004, 5.979], [9.183, 3.406, 17.137], [7.959, 2.713, 13.024], [2.208, 9.424, 10.992], [2.158, 7.8, 10.985], [0.467, 5.274, 8.378], [6.326, 0.097, 12.035], [8.706, 8.234, 12.06], [1.222, 9.198, 14.951], [6.55, 6.152, 5.863], [5.468, 9.323, 22.87], [7.934, 7.904, 21.528], [2.918, 9.446, 22.984], [7.589, 2.107, 15.208], [5.281, 0.708, 13.086], [0.265, 0.676, 21.049], [6.903, 4.208, 14.686], [10.441, 9.474, 23.027], [9.77, 0.9, 22.674], [5.423, 1.246, 17.633], [0.172, 7.636, 20.87], [7.292, 7.16, 16.82], [9.537, 4.237, 22.541], [2.303, 7.947, 17.621], [3.984, 9.816, 19.617], [7.415, 5.605, 19.46], [1.265, 3.974, 17.291], [0.017, 4.621, 20.783], [3.029, 6.104, 22.911], [7.958, 4.052, 21.357], [2.824, 4.901, 17.901], [0.533, 2.563, 22.82], [8.403, 5.929, 23.002], [6.689, 9.508, 21.301], [7.121, 9.391, 19.385], [8.501, 5.387, 14.85], [5.383, 4.529, 20.847], [2.314, 7.634, 15.552], [5.498, 0.847, 21.065], [4.014, 8.005, 19.059], [4.173, 7.786, 22.422], [1.863, 2.559, 21.295], [4.74, -0.232, 16.151], [2.686, 7.813, 21.008], [1.574, 9.509, 21.377], [7.291, 3.002, 18.816], [4.225, 0.6, 22.675], [7.409, 1.745, 17.214], [0.728, 6.34, 15.704], [9.595, 7.579, 22.579], [0.343, 5.989, 22.883], [5.296, 7.675, 20.7], [2.763, 4.351, 21.067], [0.012, 6.841, 13.204], [5.75, 1.29, 23.682], [0.538, 7.67, 18.684], [6.795, -0.202, 16.177], [8.62, 2.509, 23.383], [6.899, 5.878, 21.484], [9.063, 4.278, 19.153], [8.008, 0.419, 21.953], [3.069, 0.196, 17.284], [4.292, 4.487, 22.576], [5.336, 6.767, 16.365], [0.512, 1.578, 16.767], [1.913, 2.006, 19.257], [0.953, 9.575, 19.329], [3.449, 2.564, 22.745], [5.26, 8.603, 17.565], [4.044, 3.426, 18.536], [2.768, 4.03, 13.255], [5.521, 6.316, 22.858], [2.703, 0.695, 21.153], [1.656, 6.013, 21.313], [3.762, 1.139, 18.873], [9.736, 0.653, 14.19], [5.981, 3.842, 23.362], [3.457, 0.999, 14.946], [7.617, 9.083, 17.575], [1.928, 6.111, 19.245], [9.232, 6.676, 16.218], [6.81, 2.357, 22.443], [9.842, 5.955, 18.195], [2.684, 6.549, 13.843], [3.3, 1.615, 11.529], [8.713, 0.468, 17.9], [10.164, 9.139, 13.512], [6.243, 4.424, 16.604], [4.278, 5.507, 13.137], [0.107, 0.978, 18.8], [4.737, 6.127, 18.334], [5.714, 6.018, 14.507], [9.604, 8.4, 17.493], [8.462, 6.66, 13.251], [10.174, 7.453, 10.127], [3.45, 5.799, 16.228], [7.71, 0.185, 12.908], [0.301, 3.61, 14.89], [5.862, 4.394, 18.754], [9.762, 2.459, 19.669], [3.88, 2.135, 13.368], [1.707, 0.46, 15.728], [1.018, 5.284, 13.84], [8.971, 8.125, 14.818]]}, "run_times": ["melt and quench of 2 cells with the learned potential PET-MAD, 64 runs (166 atoms): 2,265 to 5,915 s each on 4 vCPUs (AMD EPYC, Intel Xeon).", "r²SCAN relaxation, 128 runs (166 atoms): 116 to 1,186 s each on 16 vCPUs (AMD EPYC, Intel Xeon).", "HSE06 single point, 4 runs (166 atoms): 663 to 795 s each on 16 vCPUs (AMD EPYC, Intel Xeon)."]}